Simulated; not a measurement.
{"formula": "Ag5TeSe2", "space_group": "I4/mmm", "property": "orbital make-up of the electronic states", "method": {"name": "r²SCAN+rVV10, with Löwdin's projections of the states", "program": "our DFT code", "known_error": "In our tests on 61 crystals, our DFT code and VASP agreed within 0.05 eV on a centre and 1 point on a share nine times in ten, but another choice of orbitals often changes a share by 10 to 60% of itself, and typically moves a centre by 0.1 eV, or by 0.3 for an early metal's d and 0.7 for a metal's p."}, "notes": ["Our DFT code projects the states on free atoms' orbitals, made orthogonal by Löwdin's method, and our own script averages over energy, so counts and shares are approximate.", "A shell's centre is the mean energy of the middle 80% of its filled states, over all its element's atoms, and its marks are the means around their 10% and 90% points. Its count includes its share of the bonds, so a formally empty shell has one too.", "Energies are from the Fermi level, and states are counted down to −12 eV, or −17 for Te 5s, Te 5p and Se 4p. A shell may have gaps between its marks, so its centre is a mean and needn't be a level. Weight in a distant band can pull a mark far out, and the centre too.", "Densities of states are of both spins, and are converged to about 5%, except beside narrow peaks and in dips. Those at the Fermi level are averaged over about 0.1 eV, so beside a steep edge they take in its tail.", "The rest of the states lies in shells that aren't named, such as most elements' outer s, or in no orbital, as between the atoms. Most metals' empty p shells aren't projected on, so their neighbours' counts and shares take in part of that weight.", "These states are calculated without spin–orbit coupling, which would split Se 4p and Te 5p."], "caution": "The crystal's structure or ground state is in some doubt; see the notes after the results.", "structure": {"cell": {"a": 5.098, "c": 12.696}, "sites": [["Ag", "2a", 0, 0, 0], ["Ag", "8g", 0, 0.5, 0.1307], ["Te", "2b", 0, 0, 0.5], ["Se", "4e", 0, 0, 0.2036]], "relaxed_in": "r²SCAN+rVV10", "starting_structure": "a calculated one from the Alexandria database"}, "values": {"filled_shells": {"Ag 4d": {"electrons_per_atom": 9.8, "centre_eV": -4.13, "lower_mark_eV": -5.3, "upper_mark_eV": -2.8}, "Te 5s": {"electrons_per_atom": 1.9, "centre_eV": -11.17, "lower_mark_eV": -11.4, "upper_mark_eV": -6.4}, "Te 5p": {"electrons_per_atom": 4.7, "centre_eV": -2.63, "lower_mark_eV": -5.4, "upper_mark_eV": -0.3}, "Se 4p": {"electrons_per_atom": 4.8, "centre_eV": -3.09, "lower_mark_eV": -5.8, "upper_mark_eV": -0.5}}, "states_at_the_fermi_level_per_eV_per_atom": 0.51, "mean_states_per_eV_per_atom_in_ranges_from_the_fermi_level": {"−1.5 to 0 eV": 0.54, "−0.3 to 0 eV": 0.62, "0 to 0.3 eV": 0.41, "0 to 1.5 eV": 0.12}, "shares_at_the_fermi_level_percent": {"Se 4p": 40, "Te 5p": 31, "Ag 4d": 22, "the rest": 7}, "states_at_the_fermi_level_per_eV_per_atom_of_its_element": {"Ag 4d": 0.18, "Te 5s": 0.008, "Te 5p": 1.27, "Se 4p": 0.83}}, "ground_state": {"method": "r²SCAN+rVV10", "program": "our DFT code", "energy_above_hull_meV_per_atom": 80, "magnetic_order": "none"}, "notes_on_the_results": {"notes": ["Within 1.5 eV of the Fermi level the density of states, per eV and atom and averaged over about 0.1 eV, is highest (0.75) at −0.40 eV. It stays above half of that from −1.38 to +0.23 eV. Unaveraged, it is under 0.002, as in a gap or a very light band, from about +0.33 to +0.78 eV.", "The remaining notes are on the crystal's structure and ground state.", "The crystal's relaxation began in space group Fmmm with 8 atoms in the primitive cell, and ended within 0.03 Å of the higher symmetry of space group I4/mmm.", "The crystal's strongest bonds, judged by their lengths, formed layers before its relaxation, and now form a three-dimensional network."]}, "run_times": {"this_property": ["Our DFT code, r²SCAN+rVV10 single point with density of states (8 atoms, 8×8×8 k-mesh, 14×14×14 k-mesh for the density of states): 24 s on 16 vCPUs (Intel Xeon)."]}}